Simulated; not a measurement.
{"formula": "NiSi3P4", "space_group": "I-42m", "property": "effective masses", "method": {"name": "r²SCAN without spin–orbit coupling or phonons, as the bare bands' conductivity masses, averaged over each edge's carriers at 300 K", "program": "The DFT code and BoltzTraP2 26.3.1", "known_error": "We have no test on the edges of a gap that may lie between d levels, whose masses depend strongly on the functional."}, "notes": ["A carrier's mass is the harmonic mean over directions.", "The distance to the next band is the least at one k-point, among the states within 0.1 eV of the edge.", "Coordinates of k are in the reciprocal axes of the conventional cell."], "caution": "Some of these results are doubtful; see the notes after them.", "structure": {"cell": {"a": 5.17, "c": 10.368}, "sites": [["Ni", "2a", 0, 0, 0], ["Si", "2b", 0, 0, 0.5], ["Si", "4d", 0, 0.5, 0.25], ["P", "8i", 0.2412, 0.2412, 0.1186]], "relaxed_in": "r²SCAN", "starting_structure": "a measured one from the Crystallography Open Database"}, "values": {"electron_mass_mₑ": 0.49, "electron_masses_by_direction_mₑ": {"in the ab plane": 0.36, "along c": 2.2}, "electron_density_of_states_mass_mₑ": 1.3, "effective_density_of_conduction_states_at_300_K_per_cm3": 3.6e+19, "conduction_bottom_at": "zone-boundary point k = (0, 0, 1)", "distance_to_the_next_conduction_band_eV": 0.06, "hole_mass_mₑ": 0.36, "hole_masses_by_direction_mₑ": {"in the ab plane": 0.37, "along c": 0.34}, "hole_density_of_states_mass_mₑ": 0.99, "effective_density_of_valence_states_at_300_K_per_cm3": 2.5e+19, "valence_top_at": "Γ", "distance_to_the_next_valence_band_eV": 0.0}, "ground_state": {"method": "r²SCAN", "program": "dft", "energy_above_hull_meV_per_atom": 0, "magnetic_order": "none"}, "notes_on_the_results": {"notes": ["Two bands meet at the valence top.", "HSE06 puts the conduction bottom near k = (0, 0, 0.67), so the electrons' masses may differ from these.", "The gap of these bands, 0.44 eV, is well under HSE06's with spin–orbit coupling, 0.90, but HSE06 can overstate the gaps of such compounds, so either may be the nearer.", "The remaining notes are on the crystal's structure and ground state.", "In r²SCAN, a gap as narrow as this crystal's is often half the real one, or less."]}, "run_times": {"this_property": ["r²SCAN single point with band energies (8 atoms, 144 k-points, bands at 48 k-points): 12 s on 4 vCPUs (Intel Xeon).", "r²SCAN single point with band energies, 5 runs (8 atoms, 144 k-points): from 4 s (bands at 221 k-points) to 16 s (bands at 320 k-points) on 16 vCPUs (AMD EPYC), summing to 42 s.", "BoltzTraP2, band interpolation and Boltzmann transport (8 atoms, 7 bands, 740 irreducible k-points): 33 s on 4 vCPUs (AMD EPYC).", "Together these used 14 vCPU-minutes."]}}